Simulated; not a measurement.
{"formula": "Rb2SrPuBr8", "space_group": "P2/m", "property": "relaxed structure and formation energy", "method": {"name": "r²SCAN+rVV10", "program": "dft", "known_error": "On compounds of Pa to Cm in our tests, with or without rVV10, it missed over 50 measured formation enthalpies by 0.07 to 0.08 eV per atom and 147 volumes by 2.2% on average."}, "notes": ["A learned potential took the relaxation's first steps, and DFT finished it. No distortion of lower symmetry was looked for, except any that an order of spins or orbitals brings, so the crystal may be unstable against one.", "The values with spin–orbit coupling rest on a further run, with no atom moved and the spins started along c. All the others leave it out. With Pa to Cm we haven't tested the coupling's effect on the formation energy against measurement, and it can differ much between functionals and between programs.", "The hull is built from a list of measured and predicted phases of these elements, in the same method. Most of those were relaxed by a learned potential and then loosely by DFT, which in a few left the potential's cell as it was.", "In our tests the cohesive energies of Th to Cm missed by up to 1 eV per atom.", "The density takes Pu's mass number as 244.", "A label such as Br1 counts that element's sites, in the structure's order.", "Our list of phases has no other structure of this formula, so none was compared.", "A partly filled 5f shell has several states in r²SCAN, and a calculation can end in one that is up to 0.1 eV per atom above the lowest, with another gap and another ranking of the magnetic orders.", "The moments on plutonium are the spins alone, without the orbital moment, which opposes the spin and is usually as large or larger. The real moments on plutonium, and their order, may be quite different, or they may vanish.", "Plutonium has no stable isotope, so this crystal is radioactive.", "Its gap is called direct or indirect in the zone of the magnetic cell, which is twice as large as the crystal's primitive cell and folds its bands. r²SCAN puts the filled 5f levels of plutonium too high and the empty ones too low, so the real gap may be much wider than r²SCAN's, as it was by 1.5 to 2 eV in our tests of three dioxides.", "r²SCAN+rVV10 can choose the wrong magnetic order, or give one to a crystal that really has none."], "caution": "Some of these results are doubtful; see the notes after them.", "values": {"formation_energy_eV_per_atom": -1.879, "energy_above_hull_meV_per_atom": 101, "cohesive_energy_eV_per_atom": 3.48, "band_gap_eV": 0.75, "gap_is_direct": true, "least_direct_gap_eV": 0.75, "density_g_per_cm3": 4.0, "volume_Å3_per_atom": 39.53, "magnetic_order": "antiferromagnetic", "kind_of_order_is_decided_in_this_method": false, "net_moment_μB_per_formula_unit": 0.0, "formation_energy_with_spin_orbit_eV_per_atom": -1.882, "band_gap_with_spin_orbit_eV": 0.81, "dimensions_of_bonding": 3, "is_polar": false, "nearest_neighbours_Å": {"Pu–Br": 2.74, "Sr–Br": 2.93, "Rb–Br": 3.28}, "neighbours": {"Rb": "6 Br (2 at 3.28, 2 at 3.43 and 2 at 3.45 Å) [RbBr₆ octahedron, angles 75 to 107°]", "Sr": "6 Br (2 at 2.93 and 4 at 3.13 Å) [SrBr₆ octahedron, angles 73 to 107°]", "Pu": "6 Br (2 at 2.74 and 4 at 2.78 Å) [PuBr₆ octahedron, angles 85 to 95°]", "Br1": "1 Sr at 2.93 Å and 2 Rb at 3.28 Å", "Br2": "1 Pu at 2.74 Å and 2 Rb at 3.45 Å", "Br3": "1 Pu at 2.78 Å, 1 Sr at 3.13 Å and 1 Rb at 3.43 Å"}, "lowest_mixture_of_other_formulas": [{"formula": "Rb2PuBr6", "space_group": "P6_3mc", "share_of_atoms": 0.75, "formation_energy_eV_per_atom": -1.833, "structure_is_by_analogy": true}, {"formula": "SrBr2", "space_group": "P4/n", "share_of_atoms": 0.25, "formation_energy_eV_per_atom": -2.424, "structure_is_from": "the Materials Project"}], "energy_above_that_mixture_meV_per_atom": 101}, "structure": {"cell": {"a": 6.338, "b": 9.117, "c": 8.214, "beta": 88.05}, "sites": [["Rb", "2i", 0, 0.2506, 0], ["Sr", "1g", 0.5, 0, 0.5], ["Pu", "1h", 0.5, 0.5, 0.5], ["Br", "2m", 0.2523, 0, 0.2048], ["Br", "2n", 0.2946, 0.5, 0.2115], ["Br", "4o", 0.2448, 0.2753, 0.6217]], "relaxed_in": "r²SCAN+rVV10", "before_relaxation": {"source": "a calculated one from the Alexandria database", "space_group": "P2/m", "cell": {"a": 7.224, "b": 9.313, "c": 7.852, "beta": 92.03}, "sites": [["Rb", "2i", 0, 0.2501, 0], ["Sr", "1g", 0.5, 0, 0.5], ["Pu", "1h", 0.5, 0.5, 0.5], ["Br", "2m", 0.2581, 0, 0.1902], ["Br", "2n", 0.3032, 0.5, 0.1951], ["Br", "4o", 0.2762, 0.2794, 0.6209]]}}, "notes_on_the_results": {"notes": ["Through its 6 Br, Sr shares edges with 2 Pu. Through its 6 Br, Pu shares edges with 2 Sr. That count leaves out Rb.", "The formation energy is relative to bcc Rb, fcc Sr (ferromagnetic in r²SCAN+rVV10, unlike the real metal; the moments lower that metal by about 8 meV per Sr atom), distorted δ-Pu (not its usual form, antiferromagnetic in r²SCAN+rVV10, unlike the real metal) and solid Br₂.", "The magnetic order is undecided, since the orders that were compared may have ended in different structures or states.", "Against the structure on which the magnetic orders were first compared, the lowest one's relaxation strains the crystal by up to 3.2% and shifts atoms by up to 0.10 Å."]}, "run_times": {"relaxation_and_ground_state": ["The learned potential PET-OMat, first guess at the structure, which DFT may not use (12 atoms): 13 s on 4 vCPUs (AMD EPYC).", "r²SCAN+rVV10 single point (12 atoms, 24 k-points, spin-polarised): 2.1 min on 4 vCPUs (Intel Xeon).", "r²SCAN+rVV10 single point, 20 runs (spin-polarised): from 15 s (12 atoms, 48 k-points, light settings) to 3.3 min (24 atoms, 30 k-points, light settings) on 16 vCPUs, summing to 17 min.", "r²SCAN+rVV10 relaxation, 7 runs (spin-polarised): from 98 s (12 atoms, 90 k-points, 2 steps) to 18 min (24 atoms, 16 k-points, 17 steps) on 16 vCPUs, summing to 39 min.", "r²SCAN+rVV10 single point with band energies, 3 runs (24 atoms, spin-polarised): from 98 s (18 k-points, bands at 13 k-points) to 4.0 min (54 k-points, bands at 74 k-points) on 16 vCPUs (Intel Xeon), summing to 8.9 min.", "r²SCAN+rVV10+SOC single point with band energies (24 atoms, 18 k-points, bands at 13 k-points): 6.0 min on 16 vCPUs (AMD EPYC).", "Together these used 19 vCPU-hours."]}}